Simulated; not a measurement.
{"formula": "Ge3As2Se6", "space_group": "R-3m", "property": "surface energy and band edges", "of": {"face": "(0 1 -1 8)", "termination": "Se, with As at 0.42 Å beneath it as cut"}, "method": {"name": "r²SCAN+rVV10 on a slab, with HSE06 for the band edges that are marked so", "program": "dft", "known_error": "In our tests on ten faces, ionisation energies were on average 0.4 eV off in HSE06 and 0.8 in r²SCAN, and up to 1.1 and 1.7 too low (MgO), and seven faces' affinities 0.3 and 0.4 eV off on average, and up to 0.9 and 1.2; the surface energy is untested."}, "notes": ["Layers, chains or molecules can stay where the learned potential left them, with forces under the limit, so the outer atoms' moves are unsure.", "The cut isn't flat, but goes round some atoms.", "The cut breaks 7.4 Ge–Se (2.75 to 2.79 Å) and 4.9 As–Se (2.63 to 2.84 Å) bonds per nm², for the two new faces together.", "The slab is bare and stoichiometric. A learned potential (PET-OMat) chose its cut and starting positions, from which r²SCAN+rVV10 relaxed it, with its middle held. A reconstruction may have been missed."], "caution": "The crystal's structure or ground state is in some doubt; see the notes after the results.", "values": {"surface_energy_J_per_m2": 0.33, "ionisation_energy_eV": 4.62, "electron_affinity_eV": 4.23, "ionisation_energy_hse06_eV": 4.62, "electron_affinity_hse06_eV": 4.05, "gap_at_face_eV": 0.39, "tensile_surface_stress_averaged_over_directions_N_per_m": -0.4, "outer_atoms_move_out_from_slab_middle_A": {"Se": -0.25}}, "structure": {"cell": {"a": 3.868, "c": 57.085}, "sites": [["Ge", "3a", 0, 0, 0], ["Ge", "6c", 0, 0, 0.2751], ["As", "6c", 0, 0, 0.4504], ["Se", "6c", 0, 0, 0.0863], ["Se", "6c", 0, 0, 0.1919], ["Se", "6c", 0, 0, 0.3621]], "relaxed_in": "r²SCAN+rVV10", "starting_structure": "a calculated one from the Alexandria database", "slab": {"atoms": 66, "thickness_A": 18.2, "surface_cell": {"a": 3.87, "b": 21.02, "gamma": 90.0}}}, "ground_state": {"method": "r²SCAN+rVV10", "program": "dft", "energy_above_hull_meV_per_atom": 112, "magnetic_order": "none"}, "notes_on_the_results": {"notes": ["Another cut of this face gives 0.31 J/m².", "The remaining notes are on the crystal's structure and ground state.", "In r²SCAN+rVV10, a gap as narrow as this crystal's is often half the real one, or less."]}, "run_times": {"this_property": ["The learned potential PET-OMat, first guess at the structure, which DFT may not use (11 atoms): 9 s on 4 vCPUs (Intel Xeon).", "The learned potential PET-OMat, screening and relaxations of candidate slabs, 3 runs (at most 128 atoms): from 1.8 min (1 face) to 5.6 min (15 faces) on 16 vCPUs (AMD EPYC), summing to 9.3 min.", "r²SCAN+rVV10 relaxation in a fixed cell (11 atoms, 36 k-points, cell with vacuum, 4 steps): 17 s on 4 vCPUs (AMD EPYC).", "r²SCAN+rVV10 relaxation in a fixed cell, 7 runs (cell with vacuum): from 12 s (22 atoms, 36 k-points, 4 steps) to 3.9 min (132 atoms, 6 k-points, 7 steps) on 16 vCPUs (AMD EPYC), summing to 11 min.", "r²SCAN+rVV10 single point, 5 runs (11 atoms): from 7 s (25 k-points, cell with vacuum) to 45 s (128 k-points) on 4 vCPUs, summing to 1.8 min.", "r²SCAN+rVV10 single point, 10 runs: from 11 s (22 atoms, 64 k-points, cell with vacuum) to 3.6 min (132 atoms, 8 k-points, cell with vacuum) on 16 vCPUs (AMD EPYC), summing to 11 min.", "r²SCAN+rVV10 single point with band energies, 4 runs (cell with vacuum): from 14 s (22 atoms, 64 k-points, bands at 16 k-points) to 6.5 min (132 atoms, 8 k-points, bands at 10 k-points) on 16 vCPUs (AMD EPYC), summing to 11 min.", "r²SCAN+rVV10 single point with band energies, 2 runs (11 atoms, bands at 1 k-point): 9 s (64 k-points) and 9 s (100 k-points) on 4 vCPUs (AMD EPYC).", "HSE06 single point with band energies (11 atoms, 64 k-points, bands at 6 k-points): 40 s on 16 vCPUs (AMD EPYC).", "HSE06 single point, 3 runs (cell with vacuum): from 15 s (11 atoms, 25 k-points) to 3.1 min (44 atoms, 5 k-points) on 16 vCPUs (AMD EPYC), summing to 6.2 min.", "Together these used 13 vCPU-hours.", "These runs were for 4 cuts of its faces together."]}}